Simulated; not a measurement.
{"subject": "A step of wet etching: the Ti–N bond of TiF₃–NHTi(OH)₃, attacked in water by HO₂⁻, keeping its O–O bond, with 3 further water molecules", "context": "The cluster is a free molecule that stands for one site of the oxidised surface of a nitride of Ti, with no lattice to hold it. A metal starts with at most four neighbours here, fewer than it has in many solids, and so may react far more easily than its film. Its levels include its uptake of water, which is taken to be fast, so they aren't like for like with a nonmetal's. It can take up only the case's own few waters, which it shares with any second metal, so it may still have too few. The etchant is met in the SC-1 clean. Clusters and etchants are crossed systematically, so this needn't be a workable etch, and one step's rate isn't a film's etch rate.", "cluster_smiles": "[OH][Ti]([OH])([OH])[NH:2][Ti:1]([F])([F])[F]", "etchant_smiles": "[O-:3]O", "numbered_atoms": "1 is the centre, 2 leaves it, and 3 or an atom like it attacks. Protons on N, O, S and halogens are free to move, so the names are of the starting forms.", "total_charge": -1, "method": {"search": "A learned potential (OrbMol-v2), with a correction for the solvent that we fitted to DFT, searched at random for the complexes, intermediates and saddles, with protons passing directly or by way of the other molecules. It kept only paths on which the named etchant breaks the named bond, though a water may bind the centre too, and which leave the cluster's other bonds whole. So an attack by another of the molecules, on another bond or on a capping group may be faster. It also left out structures with a further bridge to a metal, which can be much lower. Most of that search ran on a quicker network that we taught to copy the potential, which then refined the lowest. A second search tried more of the waters on each metal, and other ways of sharing them and their protons, at the minima and saddles of the likelier paths, and a third did so again at those that then seemed to decide the barrier. DFT converged those that seemed clearly lower, and ωB97M-V chose among them. B3LYP-D4 binds each of a metal's ligands about 10 kJ/mol more weakly than ωB97M-V. That, and its liking for H₃O⁺, were then allowed for in choosing those forms, the paths and the side wells. All structures are closed shells, so no path by way of radicals, or of the solid's own electrons and holes, was searched.", "structures_and_vibrations": "B3LYP-D4 in PySCF, in a C-PCM continuum of water with SMD's radii (but at least 2 Å for metals), then converged the lowest candidates, followed each saddle downhill to both its ends by relaxations in short steps, and gave the vibrations, by differences of its forces. Its basis is def2-SVP on H to F, and def2-TZVP on heavier atoms without the main groups' f functions, with diffuse functions on N, chalcogens and halogens. Every structure, vibration and energy here is from DFT or beyond. ", "energies": "Final energies are single points by PySCF, in the def2-TZVPD basis with density fitting, in SMD's continuum of water at 25 °C, with SMD18's radii for Br and I and at least 2 Å for each metal. Elements past Kr have def2's scalar-relativistic core potentials, and there is no other relativity, no spin–orbit coupling and no counterpoise correction. The second continuum is C-PCM, with 1.2 times the van der Waals radii (1.32 Å for H, and at least 2.4 Å for metals) and no surface tensions. The values in a vacuum are on the same structures. There most ions with two or more negative charges don't bind their last electrons, which only the basis holds in. CCSD(T) is a composite estimate of its basis limit in a vacuum, with ωB97M-V's solvation energy added: Hartree–Fock in quadruple zeta, MP2's correlation extrapolated from triple and quadruple zeta (both by PySCF), and Psi4's DLPNO-CCSD(T) less its local MP2 in triple zeta, with its normal cut-offs, but for a tight one on pairs and looser ones on triples. The bases are jun-cc-pV(n+d)Z for H, B to F and Al to Cl, cc-pwCVnZ for the d block, and aug-cc-pwCVnZ less its highest diffuse shell for the heavier p block, with core potentials from Cu on. The d block's outer cores and the heavier p block's d shells are correlated, and other cores are frozen. On 14 small reactions of ours, the local approximation was 0.014 eV (0.6% of their mean size) from canonical CCSD(T) on average, and at most 0.04 eV (3%), and bound every complex a little too weakly.", "charges_and_bond_orders": "Charges, Wiberg's bond orders (both in intrinsic atomic orbitals) and frontier levels are ωB97M-V's in SMD. Atoms are numbered by their lines in that point's own structure, and angles are in degrees.", "free_energies": "A free energy adds to each method's energy the zero-point and thermal terms of a rigid rotor and harmonic oscillator, with Grimme's free-rotor entropy for soft modes, at 1 mol/L. Each state is the lowest arrangement that was found for it, with no symmetry number or entropy of conformers, so values are for one bond. Changes of conformer and of hydrogen bonds, the moves of protons away from an intermediate's centre or within the reactants' and products' complexes, and a metal's uptake of water are all taken to be fast.", "barriers_and_rates": "The barrier is the largest rise in free energy along the path, from the separate reactants, their complex, or any intermediate that is reached before that rise's top. B3LYP-D4, with estimated thermal terms, judges which minima off the path are so reached. But where such a minimum seemed deep enough to raise the barrier, and its way in lay within about 30 kJ/mol of that top, ωB97M-V at 25 °C settles it for all methods. Every method's barrier is along the path that is lowest by ωB97M-V, which needn't be its own lowest. Rates are Eyring's, with no tunnelling or recrossing. The continuum is that of pure water at 25 °C at every temperature, which is a rough stand-in for a hot or concentrated bath, and its own entropy is counted in the energy. Bringing molecules together costs a gas's entropy here, so a barrier from the separate reactants probably grows too fast with temperature, by roughly 15 kJ/mol in 100 K, and these rates give no reliable activation energy."}, "known_errors": "These calculations missed their check against measurements, in every method. On 31 measured rates of molecules in water, ωB97M-V's barriers are 13 kJ/mol (17%) off on average, which is over a hundredfold in rate. It orders 49 of 53 clearly different pairs of molecules' rates rightly, but its differences are about as far off as the measured ones are large. Against 19 etch rates of Si, Ge and their compounds, each taken as one site's barrier, it's 27 kJ/mol (30%) off, and orders only 16 of 21 clear pairs rightly, so it doesn't predict selectivities. Its 22 activation energies are 30 kJ/mol (51%) too low on average. No molecule tested an oxidation, fluoride's attack on Si, or any bond of Si or Ge but Si–O, and nothing tested HfO₂, ZrO₂, a low-k film or any III–V compound but AlN. For metals, ωB97M-V's barriers are 15 kJ/mol (29%) too low on average for eight exchanges on dissolved Al and Ga. Against nine etch rates of metals' oxides they are 44 (54%) too low, and order only 8 of 14 clear pairs rightly. In our own tests, three new searches in place of the one, with an earlier and less thorough way of following them up, moved 102 barriers by 4 kJ/mol (6%) on average, 13 of them by over 10, and by at most 26. Converging and vibrating the structures again in a triple-zeta basis on every atom moved 21 smaller cases' barriers by 1.2 kJ/mol (1.4%) on average, and by at most 4. The forces leave out the grid's response. Adding it, on a finer grid, moved 34 structures' free energies by 0.3 kJ/mol on average (0.4% of a typical barrier), and by at most 3.", "separate_reactants": {"about": "The zero of every level is the cluster alone at 1 mol/L, and the etchant together with its waters at 1 mol/L, each in the continuum. Its metal has taken up no more water there, so the other levels include any that it then binds. The etchant's waters are arranged as in a further search, for forms with fewer hydrogen bonds, whose softer vibrations lower the free energy. ", "cluster": {"centre": "Ti6", "centre's_charge": 1.63, "centre's_neighbours": [{"atoms": "Ti6–N5", "group": "NH(Ti), which leaves", "length_ang": 1.831, "bond_order": 1.19, "charge": -0.93, "hydrogen_bonds_accepted": 0}, {"atoms": "Ti6–F7", "group": "F", "length_ang": 1.799, "bond_order": 0.78, "charge": -0.51, "hydrogen_bonds_accepted": 0, "angle_from_the_leaving_atom": 109}, {"atoms": "Ti6–F8", "group": "F", "length_ang": 1.783, "bond_order": 0.84, "charge": -0.48, "hydrogen_bonds_accepted": 0, "angle_from_the_leaving_atom": 107}, {"atoms": "Ti6–F9", "group": "F", "length_ang": 1.797, "bond_order": 0.79, "charge": -0.51, "hydrogen_bonds_accepted": 0, "angle_from_the_leaving_atom": 110}], "highest_filled_eV": -10.385, "lowest_empty_eV": 0.105}, "etchant_with_its_waters": {"molecules": "HO₂⁻ + 3 H₂O", "highest_filled_eV": -8.871, "imaginary_modes_counted_as_real_per_cm": ["54i"]}}, "mechanism": "binding first: the metal takes a new group, beside its waters or in place of one, and the bond breaks afterwards", "lowest_path_found": [{"point": "the reactants' complex", "molecules": "Ti₂H₉NO₆F₃⁻ + H₂O₂", "free_energy_at_25_C_kJ_per_mol": {"ωB97M-V": -126.4, "PBE0-D3(BJ)": -104.6, "r²SCAN-D4": -123.5, "LC-ωPBE-D3(BJ)": -120.3, "ωB97M-V in C-PCM": -146.7}, "energy_without_thermal_terms_by_ωB97M-V_kJ_per_mol": -234.1, "centre": "Ti6", "centre's_charge": 1.57, "centre's_neighbours": [{"atoms": "Ti6–N5", "group": "NH₂(Ti), which leaves", "length_ang": 2.144, "bond_order": 0.48, "charge": -0.94, "hydrogen_bonds_accepted": 0}, {"atoms": "Ti6–F7", "group": "F", "length_ang": 1.867, "bond_order": 0.66, "charge": -0.57, "hydrogen_bonds_accepted": 0, "angle_from_the_leaving_atom": 164}, {"atoms": "Ti6–F8", "group": "F", "length_ang": 1.841, "bond_order": 0.72, "charge": -0.55, "hydrogen_bonds_accepted": 0, "angle_from_the_leaving_atom": 90}, {"atoms": "Ti6–F9", "group": "F", "length_ang": 1.93, "bond_order": 0.51, "charge": -0.58, "hydrogen_bonds_accepted": 1, "angle_from_the_leaving_atom": 84}, {"atoms": "Ti6–O13", "group": "OH", "length_ang": 1.8, "bond_order": 1.09, "charge": -0.75, "hydrogen_bonds_accepted": 0, "angle_from_the_leaving_atom": 93}, {"atoms": "Ti6–O14", "group": "OH₂", "length_ang": 2.217, "bond_order": 0.27, "charge": -0.75, "hydrogen_bonds_accepted": 0, "angle_from_the_leaving_atom": 80}]}, {"point": "saddle 1", "what": "Between the two ends of its descents, Ti6–O11 forms.", "unstable_mode_per_cm": "93i", "that_mode_mostly_changes": ["Ti6–O11"], "free_energy_at_25_C_kJ_per_mol": {"ωB97M-V": -92.6, "PBE0-D3(BJ)": -82.1, "r²SCAN-D4": -94.6, "LC-ωPBE-D3(BJ)": -91.1, "ωB97M-V in C-PCM": -109.7}, "energy_without_thermal_terms_by_ωB97M-V_kJ_per_mol": -200.0, "centre": "Ti6", "centre's_charge": 1.62, "centre's_neighbours": [{"atoms": "Ti6–N5", "group": "NH₂(Ti), which leaves", "length_ang": 2.112, "bond_order": 0.51, "charge": -0.95, "hydrogen_bonds_accepted": 0}, {"atoms": "Ti6–F7", "group": "F", "length_ang": 1.803, "bond_order": 0.8, "charge": -0.5, "hydrogen_bonds_accepted": 0, "angle_from_the_leaving_atom": 92}, {"atoms": "Ti6–F8", "group": "F", "length_ang": 1.837, "bond_order": 0.7, "charge": -0.55, "hydrogen_bonds_accepted": 0, "angle_from_the_leaving_atom": 84}, {"atoms": "Ti6–F9", "group": "F", "length_ang": 1.863, "bond_order": 0.68, "charge": -0.57, "hydrogen_bonds_accepted": 0, "angle_from_the_leaving_atom": 171}, {"atoms": "Ti6–O11", "group": "OH(O)", "length_ang": 3.083, "bond_order": 0.05, "charge": -0.45, "hydrogen_bonds_accepted": 0, "angle_from_the_leaving_atom": 94}, {"atoms": "Ti6–O13", "group": "OH", "length_ang": 1.834, "bond_order": 0.93, "charge": -0.79, "hydrogen_bonds_accepted": 1, "angle_from_the_leaving_atom": 87}]}, {"point": "intermediate 1", "what": "an intermediate with the bond whole, and a new group other than water on the metal", "molecules": "Ti₂H₉NO₇F₃⁻ + H₂O", "free_energy_at_25_C_kJ_per_mol": {"ωB97M-V": -110.1, "PBE0-D3(BJ)": -94.9, "r²SCAN-D4": -112.2, "LC-ωPBE-D3(BJ)": -107.5, "ωB97M-V in C-PCM": -129.4}, "energy_without_thermal_terms_by_ωB97M-V_kJ_per_mol": -217.3, "centre": "Ti6", "centre's_charge": 1.6, "centre's_neighbours": [{"atoms": "Ti6–N5", "group": "NH₂(Ti), which leaves", "length_ang": 2.121, "bond_order": 0.5, "charge": -0.96, "hydrogen_bonds_accepted": 0}, {"atoms": "Ti6–F7", "group": "F", "length_ang": 1.865, "bond_order": 0.68, "charge": -0.56, "hydrogen_bonds_accepted": 0, "angle_from_the_leaving_atom": 176}, {"atoms": "Ti6–F8", "group": "F", "length_ang": 1.823, "bond_order": 0.76, "charge": -0.52, "hydrogen_bonds_accepted": 0, "angle_from_the_leaving_atom": 90}, {"atoms": "Ti6–F9", "group": "F", "length_ang": 1.847, "bond_order": 0.7, "charge": -0.55, "hydrogen_bonds_accepted": 0, "angle_from_the_leaving_atom": 88}, {"atoms": "Ti6–O11", "group": "OH(O)", "length_ang": 2.183, "bond_order": 0.3, "charge": -0.39, "hydrogen_bonds_accepted": 0, "angle_from_the_leaving_atom": 89}, {"atoms": "Ti6–O13", "group": "OH", "length_ang": 1.902, "bond_order": 0.74, "charge": -0.81, "hydrogen_bonds_accepted": 1, "angle_from_the_leaving_atom": 86}]}, {"point": "saddle 2", "what": "Between the two ends of its descents, H23 moves from O11 to O14.", "unstable_mode_per_cm": "455i", "that_mode_mostly_changes": ["O11–H23", "O14–H23"], "free_energy_at_25_C_kJ_per_mol": {"ωB97M-V": -96.7, "PBE0-D3(BJ)": -93.3, "r²SCAN-D4": -112.4, "LC-ωPBE-D3(BJ)": -94.8, "ωB97M-V in C-PCM": -113.3}, "energy_without_thermal_terms_by_ωB97M-V_kJ_per_mol": -194.0, "centre": "Ti6", "centre's_charge": 1.56, "centre's_neighbours": [{"atoms": "Ti6–N5", "group": "NH₂(Ti), which leaves", "length_ang": 2.184, "bond_order": 0.42, "charge": -0.95, "hydrogen_bonds_accepted": 0}, {"atoms": "Ti6–F7", "group": "F", "length_ang": 1.845, "bond_order": 0.71, "charge": -0.55, "hydrogen_bonds_accepted": 0, "angle_from_the_leaving_atom": 86}, {"atoms": "Ti6–F8", "group": "F", "length_ang": 1.912, "bond_order": 0.55, "charge": -0.58, "hydrogen_bonds_accepted": 1, "angle_from_the_leaving_atom": 83}, {"atoms": "Ti6–F9", "group": "F", "length_ang": 1.871, "bond_order": 0.66, "charge": -0.57, "hydrogen_bonds_accepted": 0, "angle_from_the_leaving_atom": 170}, {"atoms": "Ti6–O11", "group": "O(O)", "length_ang": 2.08, "bond_order": 0.43, "charge": -0.44, "hydrogen_bonds_accepted": 1, "angle_from_the_leaving_atom": 91}, {"atoms": "Ti6–O13", "group": "OH", "length_ang": 1.837, "bond_order": 0.97, "charge": -0.79, "hydrogen_bonds_accepted": 0, "angle_from_the_leaving_atom": 91}], "other_changing_bonds": [{"atoms": "O11–H23", "length_ang": 1.253, "bond_order": 0.38}, {"atoms": "O14–H23", "length_ang": 1.165, "bond_order": 0.46}]}, {"point": "intermediate 2", "what": "an intermediate with the bond whole, and a new group other than water on the metal", "molecules": "Ti₂H₉NO₇F₃⁻ + H₂O", "free_energy_at_25_C_kJ_per_mol": {"ωB97M-V": -127.5, "PBE0-D3(BJ)": -107.5, "r²SCAN-D4": -129.5, "LC-ωPBE-D3(BJ)": -121.4, "ωB97M-V in C-PCM": -146.5}, "energy_without_thermal_terms_by_ωB97M-V_kJ_per_mol": -239.3, "centre": "Ti6", "centre's_charge": 1.56, "centre's_neighbours": [{"atoms": "Ti6–N5", "group": "NH₂(Ti), which leaves", "length_ang": 2.174, "bond_order": 0.44, "charge": -0.94, "hydrogen_bonds_accepted": 0}, {"atoms": "Ti6–F7", "group": "F", "length_ang": 1.861, "bond_order": 0.68, "charge": -0.57, "hydrogen_bonds_accepted": 0, "angle_from_the_leaving_atom": 87}, {"atoms": "Ti6–F8", "group": "F", "length_ang": 1.952, "bond_order": 0.48, "charge": -0.59, "hydrogen_bonds_accepted": 1, "angle_from_the_leaving_atom": 83}, {"atoms": "Ti6–F9", "group": "F", "length_ang": 1.879, "bond_order": 0.64, "charge": -0.59, "hydrogen_bonds_accepted": 0, "angle_from_the_leaving_atom": 170}, {"atoms": "Ti6–O11", "group": "O(O)", "length_ang": 2.022, "bond_order": 0.54, "charge": -0.5, "hydrogen_bonds_accepted": 1, "angle_from_the_leaving_atom": 85}, {"atoms": "Ti6–O13", "group": "OH", "length_ang": 1.842, "bond_order": 0.96, "charge": -0.81, "hydrogen_bonds_accepted": 0, "angle_from_the_leaving_atom": 93}]}, {"point": "saddle 3", "what": "Between the two ends of its descents, Ti6–O10 goes from 2.13 to 1.91 Å, H17 moves from O10 to O14 and H20 moves from O14 to O13.", "unstable_mode_per_cm": "522i", "that_mode_mostly_changes": ["O14–H17", "O10–H17"], "free_energy_at_25_C_kJ_per_mol": {"ωB97M-V": -126.5, "PBE0-D3(BJ)": -120.8, "r²SCAN-D4": -142.8, "LC-ωPBE-D3(BJ)": -126.5, "ωB97M-V in C-PCM": -142.9}, "energy_without_thermal_terms_by_ωB97M-V_kJ_per_mol": -224.1, "centre": "Ti6", "centre's_charge": 1.57, "centre's_neighbours": [{"atoms": "Ti6–N5", "group": "NH₂(Ti), which leaves", "length_ang": 2.096, "bond_order": 0.55, "charge": -0.94, "hydrogen_bonds_accepted": 0}, {"atoms": "Ti6–F7", "group": "F", "length_ang": 1.839, "bond_order": 0.72, "charge": -0.54, "hydrogen_bonds_accepted": 0, "angle_from_the_leaving_atom": 122}, {"atoms": "Ti6–F8", "group": "F", "length_ang": 1.85, "bond_order": 0.7, "charge": -0.56, "hydrogen_bonds_accepted": 0, "angle_from_the_leaving_atom": 85}, {"atoms": "Ti6–F9", "group": "F", "length_ang": 1.906, "bond_order": 0.56, "charge": -0.58, "hydrogen_bonds_accepted": 1, "angle_from_the_leaving_atom": 83}, {"atoms": "Ti6–O10", "group": "OH(O)", "length_ang": 2.042, "bond_order": 0.41, "charge": -0.42, "hydrogen_bonds_accepted": 0, "angle_from_the_leaving_atom": 91}, {"atoms": "Ti6–O11", "group": "O(O)", "length_ang": 1.872, "bond_order": 0.81, "charge": -0.44, "hydrogen_bonds_accepted": 0, "angle_from_the_leaving_atom": 134}], "other_changing_bonds": [{"atoms": "O10–H17", "length_ang": 1.176, "bond_order": 0.45}, {"atoms": "O14–H17", "length_ang": 1.245, "bond_order": 0.39}]}, {"point": "intermediate 3", "what": "an intermediate with the bond whole, and a new group other than water on the metal", "molecules": "Ti₂H₇NO₆F₃⁻ + 2 H₂O", "free_energy_at_25_C_kJ_per_mol": {"ωB97M-V": -154.3, "PBE0-D3(BJ)": -144.3, "r²SCAN-D4": -166.9, "LC-ωPBE-D3(BJ)": -147.1, "ωB97M-V in C-PCM": -165.5}, "energy_without_thermal_terms_by_ωB97M-V_kJ_per_mol": -257.3, "centre": "Ti6", "centre's_charge": 1.52, "centre's_neighbours": [{"atoms": "Ti6–N5", "group": "NH₂(Ti), which leaves", "length_ang": 2.165, "bond_order": 0.43, "charge": -0.94, "hydrogen_bonds_accepted": 0}, {"atoms": "Ti6–F7", "group": "F", "length_ang": 1.883, "bond_order": 0.6, "charge": -0.56, "hydrogen_bonds_accepted": 1, "angle_from_the_leaving_atom": 84}, {"atoms": "Ti6–F8", "group": "F", "length_ang": 1.884, "bond_order": 0.6, "charge": -0.57, "hydrogen_bonds_accepted": 1, "angle_from_the_leaving_atom": 83}, {"atoms": "Ti6–F9", "group": "F", "length_ang": 1.93, "bond_order": 0.51, "charge": -0.6, "hydrogen_bonds_accepted": 1, "angle_from_the_leaving_atom": 134}, {"atoms": "Ti6–O10", "group": "O(O)", "length_ang": 1.869, "bond_order": 0.8, "charge": -0.47, "hydrogen_bonds_accepted": 0, "angle_from_the_leaving_atom": 88}, {"atoms": "Ti6–O11", "group": "O(O)", "length_ang": 1.86, "bond_order": 0.84, "charge": -0.45, "hydrogen_bonds_accepted": 0, "angle_from_the_leaving_atom": 134}]}, {"point": "saddle 4", "what": "Between the two ends of its descents, Ti6–N5 breaks.", "unstable_mode_per_cm": "55i", "that_mode_mostly_changes": ["N5–Ti6"], "free_energy_at_25_C_kJ_per_mol": {"ωB97M-V": -129.3, "PBE0-D3(BJ)": -113.7, "r²SCAN-D4": -141.2, "LC-ωPBE-D3(BJ)": -118.3, "ωB97M-V in C-PCM": -148.0}, "energy_without_thermal_terms_by_ωB97M-V_kJ_per_mol": -228.3, "centre": "Ti6", "centre's_charge": 1.54, "centre's_neighbours": [{"atoms": "Ti6–N5", "group": "NH₂(Ti), which leaves", "length_ang": 3.152, "bond_order": 0.06, "charge": -0.92, "hydrogen_bonds_accepted": 0}, {"atoms": "Ti6–F7", "group": "F", "length_ang": 1.836, "bond_order": 0.72, "charge": -0.55, "hydrogen_bonds_accepted": 0, "angle_from_the_leaving_atom": 73}, {"atoms": "Ti6–F8", "group": "F", "length_ang": 1.91, "bond_order": 0.53, "charge": -0.59, "hydrogen_bonds_accepted": 1, "angle_from_the_leaving_atom": 72}, {"atoms": "Ti6–F9", "group": "F", "length_ang": 1.935, "bond_order": 0.49, "charge": -0.6, "hydrogen_bonds_accepted": 1, "angle_from_the_leaving_atom": 68}, {"atoms": "Ti6–O10", "group": "O(O)", "length_ang": 1.864, "bond_order": 0.83, "charge": -0.46, "hydrogen_bonds_accepted": 0, "angle_from_the_leaving_atom": 159}, {"atoms": "Ti6–O11", "group": "O(O)", "length_ang": 1.861, "bond_order": 0.83, "charge": -0.46, "hydrogen_bonds_accepted": 0, "angle_from_the_leaving_atom": 155}, {"atoms": "Ti6–O14", "group": "OH₂", "length_ang": 2.128, "bond_order": 0.34, "charge": -0.73, "hydrogen_bonds_accepted": 0, "angle_from_the_leaving_atom": 89}]}, {"point": "the products' complex", "molecules": "TiH₉NO₅ + TiH₂O₃F₃⁻", "free_energy_at_25_C_kJ_per_mol": {"ωB97M-V": -206.3, "PBE0-D3(BJ)": -186.8, "r²SCAN-D4": -215.6, "LC-ωPBE-D3(BJ)": -201.5, "ωB97M-V in C-PCM": -224.8}, "energy_without_thermal_terms_by_ωB97M-V_kJ_per_mol": -311.9, "centre": "Ti6", "centre's_charge": 1.57, "centre's_neighbours": [{"atoms": "Ti6–N5", "group": "NH₃(Ti), which leaves", "length_ang": 6.4, "bond_order": 0, "charge": -0.78, "hydrogen_bonds_accepted": 0}, {"atoms": "Ti6–F7", "group": "F", "length_ang": 1.851, "bond_order": 0.68, "charge": -0.57, "hydrogen_bonds_accepted": 0}, {"atoms": "Ti6–F8", "group": "F", "length_ang": 1.878, "bond_order": 0.63, "charge": -0.6, "hydrogen_bonds_accepted": 0}, {"atoms": "Ti6–F9", "group": "F", "length_ang": 1.878, "bond_order": 0.6, "charge": -0.56, "hydrogen_bonds_accepted": 1}, {"atoms": "Ti6–O10", "group": "O(O)", "length_ang": 1.854, "bond_order": 0.84, "charge": -0.45, "hydrogen_bonds_accepted": 0}, {"atoms": "Ti6–O11", "group": "O(O)", "length_ang": 1.898, "bond_order": 0.69, "charge": -0.46, "hydrogen_bonds_accepted": 1}, {"atoms": "Ti6–O12", "group": "OH₂", "length_ang": 2.127, "bond_order": 0.34, "charge": -0.75, "hydrogen_bonds_accepted": 0}]}], "barrier": {"at_25_C_kJ_per_mol": {"ωB97M-V": 33.8, "PBE0-D3(BJ)": 30.6, "r²SCAN-D4": 28.9, "LC-ωPBE-D3(BJ)": 29.2, "ωB97M-V in C-PCM": 37.0}, "range_over_the_methods_kJ_per_mol": 8.1, "that_range_as_percent_of_ωB97M-V's_barrier": 24, "by_ωB97M-V_it_runs": "from the reactants' complex to saddle 1", "its_parts_by_ωB97M-V_kJ_per_mol": {"energy_in_a_vacuum": 7.5, "the_continuum": 26.6, "zero_point_energy": -0.5, "thermal_enthalpy": -1.7, "minus_T_times_entropy": 1.9}, "the_same_rise_by_the_structures'_B3LYP-D4_kJ_per_mol": 12.9}, "rates": [{"celsius": 25, "barrier_by_ωB97M-V_kJ_per_mol": 33.8, "log10_of_the_rate_per_second_with_1_mol_per_L_of_etchant": {"ωB97M-V": 6.9, "PBE0-D3(BJ)": 7.4, "r²SCAN-D4": 7.7, "LC-ωPBE-D3(BJ)": 7.7, "ωB97M-V in C-PCM": 6.3}}, {"celsius": 80, "barrier_by_ωB97M-V_kJ_per_mol": 34.3, "log10_of_the_rate_per_second_with_1_mol_per_L_of_etchant": {"ωB97M-V": 7.8, "PBE0-D3(BJ)": 8.3, "r²SCAN-D4": 8.5, "LC-ωPBE-D3(BJ)": 8.5, "ωB97M-V in C-PCM": 7.3}}], "net_reaction": {"about": "That bond's reaction with the neutral reagent, between separate molecules in the continuum with no explicit water, each at 1 mol/L but for water, which is pure. The form of [NH2][Ti]([OH])([OH])[OH] that is used has NH₃(Ti) and O(Ti) in place of the named form's NH₂(Ti) and OH(Ti), since none was found that is clearly lower by ωB97M-V. Against eight measured equilibria, ωB97M-V's net reactions are 28 kJ/mol (109%) too favourable for the four in which HF replaces a borate's OH, and 6 (47%) off on average for the rest.", "smiles": "OO + [OH][Ti]([OH])([OH])[NH][Ti]([F])([F])[F] >> O[O][Ti]([F])([F])[F] + [NH2][Ti]([OH])([OH])[OH]", "free_energy_at_25_C_kJ_per_mol": {"ωB97M-V": -83.3, "PBE0-D3(BJ)": -79.0, "r²SCAN-D4": -94.0, "LC-ωPBE-D3(BJ)": -88.1, "CCSD(T)": -105.6, "ωB97M-V in C-PCM": -76.9}, "energy_without_thermal_terms_by_ωB97M-V_kJ_per_mol": -94.9}, "other_saddles_or_held_points": {"about": "These are the structures' own B3LYP-D4 energies, with no thermal terms, above the reactants' complex. None is on the paths above.", "list": [{"between": ["the products' complex", "a side reaction's product"], "is_a_saddle": true, "energy_kJ_per_mol": 39.2, "changing_bonds_ang": ["Ti–O 3.44", "N–Ti 3.42"]}, {"between": ["the products' complex", "intermediate 1"], "is_a_saddle": true, "energy_kJ_per_mol": 50.1, "changing_bonds_ang": ["N–Ti 3.35"]}, {"between": ["the products' complex", "intermediate 2"], "is_a_saddle": true, "energy_kJ_per_mol": 63.9, "changing_bonds_ang": ["N–Ti 3.46"]}]}, "starts_in_the_search": 26037, "series": ["MF₃–NHM(OH)₃, in which what changes is the element M", "TiF₃–NHTi(OH)₃ with each etchant"], "structures_ang": {"the separate cluster": ["O 1.123 1.257 -0.758", "Ti 0.406 -0.355 -1.121", "O -0.758 -0.428 -2.504", "O 1.654 -1.646 -1.383", "N -0.569 -0.708 0.527", "Ti -0.622 0.448 1.946", "F 1.032 0.622 2.633", "F -1.730 -0.245 3.158", "F -1.200 2.061 1.407", "H 0.754 2.136 -0.943", "H -1.556 0.119 -2.603", "H 2.529 -1.652 -0.960", "H -1.063 -1.608 0.599"], "the reactants' complex": ["O 1.707 -0.965 -2.490", "Ti 1.148 -0.445 -1.023", "O 0.634 -2.079 -0.086", "O 1.605 1.460 -0.962", "N -0.871 0.074 -1.349", "Ti -1.811 1.007 0.338", "F -2.284 2.179 1.712", "F -3.158 1.621 -0.758", "F -0.135 0.627 1.217", "O -0.842 -2.293 1.978", "O -0.095 -1.461 2.895", "O 2.872 -0.578 0.352", "O -2.579 -0.524 0.890", "O -0.580 2.698 -0.396", "H 2.083 1.804 -1.731", "H 0.764 -2.908 -0.569", "H -0.237 -2.301 1.146", "H -0.939 0.695 -2.159", "H -2.061 -1.256 1.318", "H 3.228 -1.463 0.532", "H 3.634 -0.005 0.169", "H -1.413 -0.759 -1.593", "H -0.069 -0.597 2.415", "H 0.329 2.324 -0.661", "H -0.931 3.143 -1.183"], "saddle 1": ["O 0.520 -0.564 1.615", "Ti 0.175 -1.618 0.043", "O -0.834 -1.135 -1.529", "O 0.665 -3.205 0.095", "N 1.855 -0.700 -0.903", "Ti 1.922 1.389 -1.202", "F 2.969 1.219 -2.660", "F 2.882 1.397 0.365", "F 1.890 3.252 -1.205", "O -1.111 2.084 0.536", "O 0.141 1.994 1.240", "O -2.948 0.314 1.544", "O 0.154 1.291 -1.678", "O -1.747 -1.990 1.027", "H 0.410 -0.936 2.502", "H -0.785 -1.686 -2.324", "H -0.824 1.860 -0.393", "H 1.910 -1.155 -1.820", "H -0.275 0.382 -1.755", "H -3.018 0.489 2.495", "H -2.292 0.973 1.207", "H 2.708 -0.973 -0.408", "H 0.236 1.007 1.442", "H -2.245 -1.147 1.245", "H -2.360 -2.544 0.519"], "intermediate 1": ["O -2.348 2.239 -1.013", "Ti -0.996 1.313 -0.749", "O 0.614 2.378 -1.058", "O -0.762 0.220 -2.308", "N -1.698 -0.394 0.332", "Ti -0.431 -1.942 1.038", "F 0.793 -3.219 1.627", "F -1.740 -2.490 2.183", "F -0.972 -2.966 -0.400", "O 1.089 -1.524 -1.778", "O 1.106 -1.287 -0.367", "O -0.410 1.743 1.296", "O 0.383 -0.594 2.106", "O 2.558 0.816 -0.241", "H -1.525 -0.042 -2.844", "H -0.026 0.908 1.713", "H 0.701 2.790 -1.931", "H -2.231 -0.050 1.137", "H 1.296 -0.686 2.418", "H 0.347 -0.902 -2.081", "H 0.284 2.419 1.334", "H -2.391 -0.844 -0.273", "H 1.694 -0.453 -0.248", "H 1.890 1.497 -0.562", "H 2.775 1.072 0.669"], "saddle 2": ["O 0.939 -3.774 -0.207", "Ti 0.185 -2.114 0.090", "O 0.319 -1.640 1.700", "O -1.638 -2.073 -0.408", "N 1.227 -0.753 -1.020", "Ti 0.462 1.235 -1.505", "F 1.913 1.360 -2.638", "F 1.315 1.707 0.140", "F 0.060 3.042 -1.774", "O -2.375 0.442 -0.601", "O -1.120 0.991 -0.176", "O 0.994 2.278 2.720", "O -0.704 0.523 -2.734", "O -0.956 0.553 2.195", "H 1.392 -4.295 0.474", "H 1.214 2.198 1.763", "H -2.207 -0.547 -0.513", "H 1.445 -1.193 -1.920", "H -1.604 0.320 -2.413", "H -1.906 -2.570 -1.198", "H 0.723 3.201 2.846", "H 2.133 -0.585 -0.570", "H -1.058 0.804 1.061", "H -0.457 -0.331 2.142", "H -0.295 1.219 2.544"], "intermediate 2": ["O 1.162 -2.488 1.792", "Ti 0.467 -1.197 1.037", "O -0.076 0.072 2.669", "O -1.333 -1.672 0.736", "N 1.051 -1.310 -0.960", "Ti 0.330 0.314 -2.212", "F 1.460 -0.348 -3.534", "F 1.656 1.355 -1.228", "F -0.012 1.880 -3.193", "O -2.179 0.421 -0.564", "O -0.798 0.830 -0.616", "O 2.040 0.271 1.031", "O -1.135 -0.654 -2.768", "O -0.539 2.372 1.522", "H -1.737 -2.501 1.027", "H 1.997 0.826 0.202", "H -0.823 -0.248 3.199", "H 0.684 -2.179 -1.359", "H 2.099 0.880 1.784", "H -2.101 -0.417 -0.022", "H -1.923 -0.518 -2.202", "H 2.069 -1.386 -1.049", "H -0.650 1.894 0.651", "H -1.391 2.800 1.695", "H -0.314 1.003 2.360"], "saddle 3": ["O -2.058 -1.031 0.459", "Ti -0.454 -1.492 -0.508", "O -0.569 -3.030 -1.113", "O -3.202 1.381 0.304", "N 1.629 -0.974 -0.630", "Ti 2.383 0.728 0.332", "F 4.186 1.026 0.540", "F 2.400 1.466 -1.364", "F 2.446 -0.442 1.836", "O 0.500 1.303 0.872", "O 1.598 2.199 1.185", "O 0.295 -1.967 1.521", "O -0.790 -0.294 -1.976", "O -0.926 2.072 -0.918", "H -2.705 -1.729 0.637", "H 1.833 -0.870 -1.627", "H -0.150 1.758 0.003", "H 2.192 -1.770 -0.310", "H -0.383 -1.791 2.192", "H -0.867 1.236 -1.486", "H -1.825 1.988 -0.489", "H -2.822 0.463 0.421", "H 1.094 -1.456 1.796", "H -3.293 1.736 1.201", "H -0.509 -0.511 -2.876"], "intermediate 3": ["O 0.461 -2.742 -2.121", "Ti 0.143 -1.193 -1.164", "O -1.430 -0.756 -1.976", "O 1.213 0.210 -1.521", "N -0.823 -0.867 0.662", "Ti -1.428 1.163 1.107", "F 0.356 1.346 1.683", "F -2.726 0.822 -0.215", "F -1.177 2.864 0.229", "O -2.254 0.494 2.645", "O -2.404 1.940 2.487", "O 0.141 2.606 -2.098", "O 1.660 -2.009 0.203", "O 2.449 -0.269 2.026", "H 1.333 -3.157 -2.208", "H -0.268 -1.211 1.449", "H 1.691 0.358 1.975", "H -1.679 -1.430 0.661", "H 2.426 -0.626 2.927", "H 2.015 -1.390 0.909", "H -0.383 2.764 -1.278", "H 0.831 1.093 -1.794", "H 2.433 -2.395 -0.238", "H -0.517 2.533 -2.807", "H -2.062 -0.144 -1.543"], "saddle 4": ["O -0.223 0.967 -2.269", "Ti -0.522 1.796 -0.196", "O 1.371 1.474 -0.099", "O -1.081 3.323 -1.072", "N -1.618 0.230 -0.127", "Ti 0.260 -2.299 -0.231", "F -1.456 -2.917 -0.025", "F 0.302 -1.587 1.541", "F -0.170 -1.647 -2.001", "O 1.253 -3.750 0.388", "O 1.121 -3.723 -1.064", "O -0.750 2.279 1.531", "O -0.033 0.384 3.325", "O 1.931 -1.000 -0.458", "H 0.553 1.318 -2.733", "H 1.807 1.809 0.699", "H -1.388 3.324 -1.991", "H -2.116 -0.054 0.716", "H -2.013 -0.242 -0.940", "H -0.521 1.653 2.271", "H -0.124 -0.019 -2.263", "H 0.072 -0.369 2.698", "H -0.735 0.111 3.934", "H 2.337 -1.051 -1.337", "H 1.742 -0.008 -0.298"], "the products' complex": ["O -1.514 0.719 -1.011", "Ti -1.623 -0.444 0.819", "O -2.818 0.380 1.619", "O 0.021 0.495 1.371", "N -1.238 -1.918 2.406", "Ti 2.197 1.564 -1.719", "F 3.441 2.778 -1.083", "F 3.252 1.348 -3.259", "F 1.657 -0.223 -1.924", "O 0.943 2.529 -2.686", "O 0.544 2.393 -1.291", "O 2.273 0.933 0.310", "O -2.540 -1.784 -0.209", "O 0.252 -1.802 -0.256", "H -1.610 0.208 -1.829", "H -2.065 -2.477 2.634", "H 1.353 0.725 0.747", "H -0.925 -1.479 3.276", "H 0.777 -1.246 -0.872", "H -3.502 -1.815 -0.099", "H 2.695 1.596 0.878", "H -0.504 -2.572 2.121", "H -0.735 1.332 -1.141", "H -0.208 -2.438 -0.824", "H -0.122 1.196 2.023"]}, "run_times": ["search by a learned potential (OrbMol-v2) plus a model of solvation, 3 runs (25 atoms): 637 to 1,231 s each on 32 vCPUs (AMD EPYC, Intel Xeon).", "convergence of saddles, with the descents to their ends, by B3LYP-D4 in C-PCM water, in PySCF, 20 runs (25 atoms): 375 to 5,307 s each on 16 vCPUs (AMD EPYC, Intel Xeon).", "relaxation of the lowest candidates by B3LYP-D4 in C-PCM water, in PySCF, 12 runs (25 atoms): 173 to 967 s each on 16 vCPUs (AMD EPYC, Intel Xeon).", "search by a learned potential (OrbMol-v2) plus a model of solvation, 8 runs (10 to 25 atoms): 38 to 2,162 s each on 16 vCPUs (AMD EPYC, Intel Xeon).", "vibrations by B3LYP-D4 in C-PCM water, in PySCF, 12 runs (25 atoms): 586 to 1,062 s each on 32 vCPUs (AMD EPYC, Intel Xeon).", "def2-TZVPD single points in PySCF, in four functionals in SMD water, and in ωB97M-V also in C-PCM and a vacuum, 19 runs (25 atoms): 747 to 1,638 s each on 8 vCPUs (AMD EPYC, Intel Xeon).", "relaxation of the lowest candidates by B3LYP-D4 in C-PCM water, in PySCF (13 atoms): 367 s on 8 vCPUs (AMD EPYC).", "vibrations by B3LYP-D4 in C-PCM water, in PySCF (13 atoms): 212 s on 16 vCPUs (AMD EPYC).", "relaxation of the lowest candidates by B3LYP-D4 in C-PCM water, in PySCF, 5 runs (4 to 12 atoms): 19 to 139 s each on 4 vCPUs (AMD EPYC).", "vibrations by B3LYP-D4 in C-PCM water, in PySCF, 5 runs (4 to 12 atoms): 13 to 170 s each on 4 vCPUs (AMD EPYC, Intel Xeon).", "search by a learned potential (OrbMol-v2) plus a model of solvation, with no result as it stopped with an error: 42 s on 16 vCPUs (Intel Xeon).", "def2-TZVPD single points in PySCF, in four functionals in SMD water, and in ωB97M-V also in C-PCM and a vacuum, 6 runs (4 to 13 atoms): 22 to 546 s each on 4 vCPUs (AMD EPYC, Intel Xeon).", "search by a learned potential (OrbMol-v2) plus a model of solvation, 3 runs (4 to 10 atoms): 33 to 238 s each on 4 vCPUs (AMD EPYC)."]}